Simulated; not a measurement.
{"formula": "Ba2CoSbO6", "space_group": "C2/m", "property": "orbital make-up of the electronic states", "method": {"name": "r²SCAN+U (U = 2.3 eV on Co), with Löwdin's projections of the states", "program": "our DFT code", "known_error": "In our tests on eleven compounds of Cr to Ni, VASP's U, which acts on other orbitals than our DFT code's, gave the d states 1 to 9 points more of the valence edge, in one made the lowest empty state another band's, and moved the d states' centre up by up to 0.4 eV and the anion's p down by up to 0.6 in the five where those were compared, while another choice of orbitals often changes a share by 10 to 60% of itself."}, "notes": ["Our DFT code projects the states on free atoms' orbitals, made orthogonal by Löwdin's method, and our own script averages over energy, so counts and shares are approximate.", "A shell's centre is the mean energy of the middle 80% of its filled states, over all its element's atoms, and its marks are the means around their 10% and 90% points. Its count includes its share of the bonds, so a formally empty shell has one too.", "What a shell has below the lowest energy that is counted, as in the 2s bands of N, O and F, is left out, so its count can be short.", "Energies are from the valence-band top, and states are counted down to −12 eV, or −17 for Ba 5p and Sb 5s. A shell may have gaps between its marks, so its centre is a mean and needn't be a level. Weight in a distant band can pull a mark far out, and the centre too.", "The U lowers the filled states of the shell that it acts on and raises the empty ones, so these figures depend on its size.", "The shares of the highest filled and the lowest empty state are means over any states that are degenerate with them. Those within 0.3 eV can differ, since a flatter band nearby can outweigh that state.", "The rest of the states lies in shells that aren't named, such as most elements' outer s, or in no orbital, as between the atoms. Most metals' empty p shells aren't projected on, so their neighbours' counts and shares take in part of that weight.", "The empty d shell of Ba is projected on for the shares, and not for the counts.", "The d shell of Ba is wide enough to take in part of the neighbours' states, so its weight in the filled states can be too high.", "These states are calculated without spin–orbit coupling, which would split Ba 5p and Sb 5p.", "The remaining notes are on the crystal's structure and ground state.", "In our tests on oxides, the gap in r²SCAN with a U missed measured ones by 0.5 eV on average, and was about as often too wide as too narrow.", "r²SCAN+U can choose the wrong magnetic order, or give one to a crystal that really has none."], "caution": "The crystal's structure or ground state is in some doubt; see the notes after the results.", "structure": {"cell": {"a": 9.926, "b": 5.833, "c": 10.168, "beta": 110.03}, "sites": [["Ba", "4i", 0.1295, 0, 0.396], ["Ba", "4i", 0.2921, 0, 0.8597], ["Co", "2a", 0, 0, 0], ["Co", "2d", 0, 0.5, 0.5], ["Sb", "4i", 0.4038, 0, 0.2288], ["O", "4i", 0.1916, 0, 0.1287], ["O", "4i", 0.3956, 0, 0.6302], ["O", "8j", 0.0584, 0.2552, 0.8845], ["O", "8j", 0.1207, 0.278, 0.6285]], "relaxed_in": "r²SCAN+U (U = 2.3 eV on Co)", "starting_structure": "a guess, made by putting other elements into another crystal's structure, and relaxing or resizing it with learned potentials"}, "values": {"filled_shells": {"Ba 5p": {"electrons_per_atom": 5.9, "centre_eV": -10.71, "lower_mark_eV": -11.0, "upper_mark_eV": -9.7}, "Co 3d": {"electrons_per_atom": 7.0, "centre_eV": -3.35, "lower_mark_eV": -6.7, "upper_mark_eV": -0.3}, "Sb 5s": {"electrons_per_atom": 0.7, "centre_eV": -7.93, "lower_mark_eV": -8.5, "upper_mark_eV": -4.9}, "Sb 5p": {"electrons_per_atom": 1.1, "centre_eV": -4.52, "lower_mark_eV": -6.4, "upper_mark_eV": -2.2}, "O 2p": {"electrons_per_atom": 5.2, "centre_eV": -2.23, "lower_mark_eV": -5.4, "upper_mark_eV": -0.7}}, "shares_within_0.3_eV_of_the_valence_band_top_percent": {"O 2p": 49, "Co 3d": 47, "Ba 5d": 2, "the rest": 2}, "shares_within_0.3_eV_of_the_conduction_band_bottom_percent": {"Co 3d": 82, "O 2p": 16, "Ba 5d": 1, "the rest": 1}, "shares_of_the_highest_filled_state_percent": {"O 2p": 52, "Co 3d": 45, "Ba 5d": 1, "the rest": 2}, "shares_of_the_lowest_empty_state_percent": {"Co 3d": 84, "O 2p": 13, "Ba 5d": 1, "the rest": 1}}, "ground_state": {"method": "r²SCAN+U", "program": "our DFT code", "energy_above_hull_meV_per_atom": 0, "magnetic_order": "antiferromagnetic"}, "notes_on_the_results": {"notes": ["The highest energy at which Ba 5p holds most of the states is −10.40 eV, and the next band begins 1.70 eV above that.", "The remaining notes are on the crystal's structure and ground state.", "The electrons with a U may settle in several states, and this is the lowest that a search found in this cell.", "In r²SCAN+U, a start with 1 of a cell's 2 Co atoms switched from high to low spin, beside the 1 that is at low spin in the ground state too, relaxes to about 500 meV per switched Co above the ground state.", "In r²SCAN+U, the closest state found with a higher spin on some of its Co lies 727 meV per such Co above the ground state. The balance between spin states depends strongly on the U, so the real crystal may be in another.", "Its competing phases had fewer starts in their searches, so one with Co may have a lower state too, which would raise the energy above the hull."]}, "run_times": {"this_property": ["Our DFT code, r²SCAN+U single point with density of states, 2 runs (40 atoms, 45 k-points, 360-point k-mesh for the density of states, spin-polarised): 15 to 17 min each on 16 vCPUs (Intel Xeon).", "Of these, the runs added for the analysis of the shells (methods run: r²SCAN+U) used 4.1 vCPU-hours.", "Of these, the runs added for the analysis of the band edges (methods run: r²SCAN+U) used 4.5 vCPU-hours.", "A calculation may also rest on runs that weren't added for it."]}}